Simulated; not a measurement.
{"formula": "Ti2FeRhSb2", "space_group": "R3m", "property": "electric field gradients and quadrupole couplings", "method": {"name": "r²SCAN", "program": "dft", "known_error": "In our tests on 74 crystals, none a known magnet or with a U, 83 quadrupole couplings lay typically 10% from the measured ones, but small ones can be far off, and in four salts with nearly degenerate d orbitals Fe's Mössbauer splittings were mostly 1.6 to 3 times too large."}, "notes": ["The gradients are for atoms at rest. Vzz is the tensor's principal value of largest size. A coupling is the size of eQVzz/h, for the isotope's tabulated quadrupole moment Q (Stone, IAEA, INDC(NDS)-0833, 2021). A site's number counts its element's sites in the structure's order.", "Spin–orbit coupling is left out, which can move the gradients at and beside Sb. In our tests it moved some heavy elements' by next to nothing, and Bi's in Bi₂Se₃ by over half.", "The gradients are those of the magnetic state, whose order, uneven filling of the orbitals or slight distortion can give a site a gradient or an asymmetry that the structure's symmetry forbids. Where it makes a site's atoms differ, the largest is given. An NQR line leaves out the hyperfine field of that order, which would split it.", "The remaining notes are on the crystal's structure and ground state.", "r²SCAN puts the magnetic metals Cr, Fe and Co too low in energy beside many of their compounds, so one that has been made can seem unstable, most of all where that element is among its competing phases.", "r²SCAN can give a metal moments that are too large, or that the real one lacks, and can choose the wrong order."], "caution": "Some of these results are doubtful; see the notes after them.", "values": {"sites": {"Ti1": {"Vzz_1e21_V_per_m2": -0.34, "asymmetry": 0.0, "isotope": "49Ti", "quadrupole_coupling_size_MHz": 2.02, "highest_NQR_line_MHz": 0.433}, "Ti2": {"Vzz_1e21_V_per_m2": 0.11, "asymmetry": 0.0, "isotope": "49Ti", "quadrupole_coupling_size_MHz": 0.673, "highest_NQR_line_MHz": 0.144}, "Fe": {"Vzz_1e21_V_per_m2": 0.03}, "Rh": {"Vzz_1e21_V_per_m2": -2.72, "asymmetry": 0.0}, "Sb1": {"Vzz_1e21_V_per_m2": -4.25, "asymmetry": 0.0, "Vzz_axis": "along c (towards a neighbouring Fe)", "isotope": "121Sb", "quadrupole_coupling_size_MHz": 55.9, "highest_NQR_line_MHz": 16.8}, "Sb2": {"Vzz_1e21_V_per_m2": 0.75, "asymmetry": 0.0, "Vzz_axis": "along c (towards a neighbouring Rh)", "isotope": "121Sb", "quadrupole_coupling_size_MHz": 9.84, "highest_NQR_line_MHz": 2.95}}}, "structure": {"cell": {"a": 4.254, "c": 21.157}, "sites": [["Ti", "3a", 0, 0, 0], ["Ti", "3a", 0, 0, 0.4957], ["Fe", "3a", 0, 0, 0.1232], ["Rh", "3a", 0, 0, 0.6246], ["Sb", "3a", 0, 0, 0.2437], ["Sb", "3a", 0, 0, 0.7498]], "relaxed_in": "r²SCAN", "starting_structure": "a calculated one, made by putting other elements into a structure from the Materials Project or the Crystallography Open Database and relaxing it with the learned potential PET-OMat"}, "ground_state": {"method": "r²SCAN", "program": "dft", "energy_above_hull_meV_per_atom": 21, "magnetic_order": "antiferromagnetic"}, "notes_on_the_results": {"notes": ["By Löwdin's projections, Sb1's p orbital along the axis of Vzz holds 1.28 electrons, and the two across it 1.25 each on average; Sb2's p orbital along the axis of Vzz holds 1.28 electrons, and the two across it 1.30 each on average. These counts move charge from anions to cations, so they compare only between sites with like neighbours, and to about 0.03 electron. In our tests an imbalance of under 0.2 electron followed the gradient poorly.", "At Ti1, Ti2, Fe and Rh, a coarser mesh of k-points may change the gradient by up to a quarter, or by 0.04 × 10²¹ V/m² where it is small.", "At Fe the asymmetry comes out as 0.00. Only Vzz is given as a value, and it shows only that the gradient is near zero, since in a metal so small a one may be mostly the k-mesh's noise."]}, "run_times": {"this_property": ["r²SCAN single point with electric field gradients, 2 runs (12 atoms, spin-polarised): 36 s (432 k-points) and 63 s (1,024 k-points) on 16 vCPUs (AMD EPYC).", "r²SCAN single point (12 atoms, 432 k-points, spin-polarised): 46 s on 16 vCPUs (AMD EPYC).", "Together these used 39 vCPU-minutes."]}}